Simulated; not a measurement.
{"formula": "ZnNiMnO(PO4)2", "space_group": "Pnma", "property": "refractive index and optical absorption", "method": {"name": "r²SCAN+U by independent particles, moved to HSE06's gap, without excitons, local fields, phonons or spin–orbit coupling", "program": "dft", "known_error": "We have no test on magnets, and in our tests on 54 other crystals with direct gaps over 1.2 eV, it missed the refractive index measured below the gap by 3% on average."}, "notes": ["In a magnet one shift for all transitions is crude, and those within an ion's own shell, which colour many such crystals, are missing.", "The onsets share the error of HSE06's gap. In our tests on 44 magnetic insulators of 3d metals, HSE06 missed the measured gap, mostly an edge of absorption, by 0.7 eV on average, and was usually too wide.", "The remaining notes are on the crystal's structure and ground state.", "In our tests on oxides, the gap in r²SCAN with a U missed measured ones by 0.5 eV on average, and was about as often too wide as too narrow.", "r²SCAN+U can choose the wrong magnetic order, or give one to a crystal that really has none."], "caution": "The crystal's structure or ground state is in some doubt; see the notes after the results.", "values": {"refractive_index_at_long_wavelengths": 1.87, "electronic_permittivity": 3.51, "refractive_index_at_589_nm": 1.93, "refractive_index_at_589_nm_by_polarisation": {"along a": 1.94, "along b": 1.92, "along c": 1.92}, "birefringence_at_long_wavelengths": 0.02, "birefringence_at_589_nm": 0.018, "abbe_number": null, "onset_of_direct_absorption_at_1_per_μm_eV": 3.56, "onset_above_band_gap_eV": 0.91, "onset_of_direct_absorption_at_10_per_μm_eV": 4.48, "direct_absorption_at_589_nm_per_μm": 0, "efficiency_of_an_ideal_solar_cell_0.5_μm_thick_by_direct_absorption_percent": 2.0}, "structure": {"cell": {"a": 13.95, "b": 6.117, "c": 7.443}, "sites": [["Zn", "4c", 0.1666, 0.25, 0.1931], ["Ni", "4a", 0, 0, 0], ["Mn", "4c", 0.1113, 0.25, 0.6657], ["P", "4c", 0.2934, 0.25, 0.5894], ["P", "4c", 0.4414, 0.25, 0.1384], ["O", "4c", 0.0123, 0.25, 0.1989], ["O", "4c", 0.0483, 0.25, 0.8653], ["O", "4c", 0.2114, 0.25, 0.4454], ["O", "4c", 0.2356, 0.25, 0.7662], ["O", "4c", 0.4966, 0.25, 0.9638], ["O", "8d", 0.1262, 0.5549, 0.6525], ["O", "8d", 0.1442, 0.5432, 0.0795]], "relaxed_in": "r²SCAN+U (U = 2.4 eV on Ni and 1.7 eV on Mn)", "starting_structure": "a calculated one from the Alexandria database"}, "ground_state": {"method": "r²SCAN+U", "program": "dft", "energy_above_hull_meV_per_atom": 50, "magnetic_order": "ferrimagnetic", "kind_of_order_is_decided_in_this_method": false}, "notes_on_the_results": {"notes": ["Every transition is moved up by 1.23 eV, which makes the least direct gap 2.66 eV, as in HSE06. That is also its band gap.", "The transition across r²SCAN+U's least direct gap, at Γ, is weak: its Kane energy 2|p|²/m is 0.02 eV, as a mean over polarisations (0.00 along a, 0.00 along b and 0.04 along c). That is summed over the 2 transitions within about 0.03 eV of the lowest. The first transition at that point whose mean Kane energy is 1 eV or more lies 1.62 eV higher.", "Direct absorption that is under 1 per μm, but can still matter in a thick piece, begins at the least direct gap of 2.66 eV.", "Some polarisation reaches 1 per μm at 3.48 eV, and at 4.23 eV all of them do, a spread of 0.75 eV. By axis, it is first reached at 3.48 eV along a, 3.56 eV along b and 4.23 eV along c. In between, the strongest absorption falls back to 1.4 per μm, at 4.14 eV.", "Up to 10 eV, the mean ε₂, smoothed by 0.1 eV, has peaks of 3.0 at 5.2 eV, 2.5 at 6.0 eV and 2.7 at 7.3 eV.", "The mean index rises by 0.0431 from 656 to 486 nm, for an Abbe number of 21.5, which doesn't count, since the crystal absorbs at or near those wavelengths.", "Sunlight (AM1.5G) offers 4.4 mA/cm² above the band gap of 2.66 eV, of which a film 500 nm thick on a mirror, with no reflection at its front, absorbs 0.9. With only the radiative loss of a perfect absorber with that gap, a film's efficiency would be 2.0%.", "The remaining notes are on the crystal's structure and ground state.", "The magnetic order is undecided, since the lowest states are too close to rank with confidence.", "The gap depends on the order: in r²SCAN+U and on the same k-points, another state, with opposed spins and no net moment, has a gap that is 0.15 eV wider."]}, "run_times": {"this_property": ["HSE06 single point with band energies (56 atoms, 18 k-points, bands at 6 k-points, spin-polarised): 2.7 min on 32 vCPUs (Intel Xeon).", "r²SCAN+U single point with independent-particle optics (56 atoms, 64 k-points, 406 bands, k·p interpolation between the k-points, spin-polarised): 3.9 min on 16 vCPUs (AMD EPYC).", "r²SCAN+U single point with independent-particle optics (56 atoms, 64 k-points, 1 k-point for the optics, 109 empty bands, spin-polarised): 3.7 min on 16 vCPUs (AMD EPYC).", "Together these used 3.4 vCPU-hours."]}}